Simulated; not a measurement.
{"formula": "LiAm2O3", "space_group": "Immm", "property": "magnetic ground state among collinear orders", "method": {"name": "r²SCAN", "program": "dft", "known_error": "On compounds of Ce, Yb and the actinides in our tests, it told rightly whether a magnet has a net moment or is an antiferromagnet in 29 of 41, and gave moments to 30 of 43 that have no magnetic order."}, "notes": ["The moments are spins alone, and a site's is that within a sphere whose radius is about 0.4 of its atom's shortest bond.", "A label such as O1 counts that element's sites, in the structure's order.", "The values with spin–orbit coupling rest on a further run, with no atom moved and the spins started along c. All the others leave it out.", "The polarisation is averaged over about 0.1 eV.", "Nearly all the compounds of Am from which the hull is built are copies of like elements' compounds, so a missing competing phase is likelier than usual.", "A partly filled 5f shell has several states in r²SCAN, and a calculation can end in one that is up to 0.1 eV per atom above the lowest, with another gap and another ranking of the magnetic orders. In our tests, r²SCAN's volumes for metals with moments on americium ran from 4 to 15% too large. In our tests against measurement, r²SCAN bound trivalent americium too weakly, by about 0.8 eV for each Am atom, and tetravalent by 0.4. So it can make americium divalent where it really isn't.", "The moments on americium are the spins alone, without the orbital moment. In trivalent americium, the usual kind, the orbital moment cancels the spin, so americium may really have no moment.", "Without a U, r²SCAN can turn an insulating oxide or halide with moments into a metal.", "r²SCAN can give a metal moments that are too large, or that the real one lacks, and can choose the wrong order."], "caution": "Some of these results are doubtful; see the notes after them.", "values": {"magnetic_order": "ferromagnetic", "kind_of_order_is_decided_in_this_method": false, "net_moment_μB_per_formula_unit": 13.0, "magnetisation_T": 1.89, "site_moments_μB": {"Am": 5.76, "O1": -0.05, "O2": -0.09}, "spin_polarisation_at_fermi_level_percent": 100, "whole_band_gap_of_the_insulating_spin_eV": 3.51, "with_spin_orbit": {"sizes_of_spin_moments_μB": {"Am": 5.55}, "net_spin_moment_μB_per_formula_unit": 12.68}, "without_it_on_the_same_k_points": {"sizes_of_spin_moments_μB": {"Am": 5.76}, "net_spin_moment_μB_per_formula_unit": 13.0}, "list_of_orders": [{"order": "parallel spins", "energy_meV_per_magnetic_atom": 0}, {"order": "spins opposed in none of the Am–Am pairs at 3.34 Å, 1/5 at 3.71 Å, all at 4.99 Å and none at 5.01 Å", "energy_meV_per_magnetic_atom": 1.9}, {"order": "spins opposed in half of the Am–Am pairs at 3.34 Å, 3/10 at 3.71 Å, half at 4.99 Å and half at 5.01 Å", "energy_meV_per_magnetic_atom": 27}, {"order": "spins opposed in none of the Am–Am pairs at 3.34 Å, 2/5 at 3.71 Å, none at 4.99 Å and all at 5.01 Å", "energy_meV_per_magnetic_atom": 42}, {"order": "spins opposed in none of the Am–Am pairs at 3.34 Å, 3/5 at 3.71 Å, all at 4.99 Å and all at 5.01 Å", "energy_meV_per_magnetic_atom": 50}]}, "structure": {"cell": {"a": 3.337, "b": 3.736, "c": 12.889}, "sites": [["Li", "2a", 0, 0, 0], ["Am", "4i", 0, 0, 0.356], ["O", "2d", 0.5, 0, 0.5], ["O", "4i", 0, 0, 0.1689]], "relaxed_in": "r²SCAN", "starting_structure": "a guess, made by putting other elements into another crystal's structure, with its cell estimated from like compounds, by learned potentials and a fit to DFT's volumes"}, "ground_state": {"method": "r²SCAN", "program": "dft", "energy_above_hull_meV_per_atom": 4}, "notes_on_the_results": {"notes": ["By their coarse meshes of k-points, the list's energies can be several meV off.", "The magnetic order is undecided, since the lowest states are too close to rank with confidence. One of them has opposed spins and no net moment, and the values are for another. The pairs that O bridges at over 140° are Am–O–Am at 4.99 Å (180°) and 5.01 Å (165°).", "This is the lowest state found from 11 collinear starts. The list's distances and energies, per Am, are from rougher runs with fewer k-points, on the structure relaxed from parallel spins. With the full k-points, and relaxed only where that promised a gain, the best other state lies 2.4 meV per Am higher. The list leaves out further states, from +48 up.", "It is a half-metal, with its gap in the minority spin. DFT can miss strong correlation in the 5f bands of americium, so the real states at the Fermi level may be quite different.", "Spin–orbit coupling takes the ground state's density of states at the Fermi level from 0.67 to 0.84 per eV per atom. So large a change may come from a sharp peak, and is then unreliable."]}}